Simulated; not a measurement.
{"formula": "Zr3ON", "space_group": "R-3", "property": "Raman spectrum", "method": {"name": "harmonic modes at Γ, from force constants by perturbation theory in r²SCAN", "program": "The DFT code, with our own scripts for the modes and their symmetries", "known_error": "In our tests on 8 metals, half of 23 measured Raman lines were met within 2.1%, but three were 13 to 15% off."}, "notes": ["Only a few kinds of bond are examined in naming a mode's motion, so it may also stretch others.", "The lines' areas aren't calculated.", "The k-points can move a metal's low modes far: in our tests a denser mesh raised one by half in one metal, and made a large imaginary one real in another."], "caution": "Some of these results are doubtful; see the notes after them.", "structure": {"cell": {"a": 5.642, "c": 15.699}, "sites": [["Zr", "18f", 0.0034, 0.3406, 0.4183], ["O", "6c", 0, 0, 0.3386], ["N", "6c", 0, 0, 0.1629]], "relaxed_in": "r²SCAN", "starting_structure": "a calculated one from the Alexandria database"}, "values": {"lines_allowed_by_symmetry": 10, "strongest_line_cm-1": null, "strongest_line_percent_of_area": null, "strongest_line_efficiency_1e-9_per_cm_per_sr": null, "total_efficiency_1e-9_per_cm_per_sr": null, "lines": [{"frequency_cm-1": 137, "symmetry": "Eg", "kinetic_energy_and_motion": "Zr 99%"}, {"frequency_cm-1": 163, "symmetry": "Eg", "kinetic_energy_and_motion": "Zr 100%"}, {"frequency_cm-1": 192, "symmetry": "Ag", "kinetic_energy_and_motion": "Zr 99%"}, {"frequency_cm-1": 202, "symmetry": "Eg", "kinetic_energy_and_motion": "Zr 93%"}, {"frequency_cm-1": 243, "symmetry": "Ag", "kinetic_energy_and_motion": "Zr 99%"}, {"frequency_cm-1": 264, "symmetry": "Ag", "kinetic_energy_and_motion": "Zr 100%"}, {"frequency_cm-1": 377, "symmetry": "Eg", "kinetic_energy_and_motion": "O 93%; stretches Zr–O"}, {"frequency_cm-1": 404, "symmetry": "Ag", "kinetic_energy_and_motion": "O 78%, N 21%; stretches Zr–O"}, {"frequency_cm-1": 498, "symmetry": "Eg", "kinetic_energy_and_motion": "N 96%; stretches Zr–N"}, {"frequency_cm-1": 517, "symmetry": "Ag", "kinetic_energy_and_motion": "N 77%, O 22%; stretches Zr–N"}], "optical_modes_by_where_symmetry_allows_them": {"Raman": "5Ag + 5Eg", "infrared": "4Au + 4Eu"}}, "ground_state": {"method": "r²SCAN", "program": "dft", "energy_above_hull_meV_per_atom": 38, "magnetic_order": "none"}, "notes_on_the_results": {"notes": ["In r²SCAN the crystal has no gap, so any laser would be in resonance.", "A separate calculation of its harmonic spectrum, by frozen waves, found no imaginary mode at its own wavevectors."]}, "run_times": {"this_property": ["r²SCAN DFPT Γ-point phonons with their ground state (10 atoms, 9×9×9 k-mesh): 15 min on 16 vCPUs (Intel Xeon)."]}}